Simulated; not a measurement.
{"formula": "DyNi4Cd", "space_group": "F-43m", "property": "orbital make-up of the electronic states", "method": {"name": "r²SCAN, with Löwdin's projections of the states", "program": "our DFT code", "known_error": "In our tests on 61 crystals, our DFT code and VASP agreed within 0.05 eV on a centre and 1 point on a share nine times in ten, but another choice of orbitals often changes a share by 10 to 60% of itself, and typically moves a centre by 0.1 eV, or by 0.3 for an early metal's d and 0.7 for a metal's p."}, "notes": ["Our DFT code projects the states on free atoms' orbitals, made orthogonal by Löwdin's method, and our own script averages over energy, so counts and shares are approximate.", "A shell's centre is the mean energy of the middle 80% of its filled states, over all its element's atoms, and its marks are the means around their 10% and 90% points. Its count includes its share of the bonds, so a formally empty shell has one too.", "In our tests against measurement (in arXiv:1505.05245 and arXiv:2007.11150), r²SCAN put the d states of Zn and Cd 1.6 to 3.2 eV too high.", "Energies are from the Fermi level, and states are counted down to −12 eV, or −17 for Dy 5d and Cd 4d. A shell may have gaps between its marks, so its centre is a mean and needn't be a level. Weight in a distant band can pull a mark far out, and the centre too.", "Densities of states are of both spins, and are converged to about 5%, except beside narrow peaks and in dips. Those at the Fermi level are averaged over about 0.1 eV, so beside a steep edge they take in its tail.", "The rest of the states lies in shells that aren't named, such as most elements' outer s, or in no orbital, as between the atoms. Most metals' empty p shells aren't projected on, so their neighbours' counts and shares take in part of that weight.", "The d shell of Dy is wide enough to take in part of the neighbours' states, so its weight in the filled states and at the Fermi level can be too high.", "The remaining notes are on the crystal's structure and ground state.", "Dy is calculated as trivalent, with its 4f electrons held in the core, so their moment and levels are left out. Its PAW file is pslibrary's, regenerated with an added f projector that was set by agreement with VASP."], "caution": "The crystal's structure or ground state is in some doubt; see the notes after the results.", "structure": {"cell": {"a": 6.953}, "sites": [["Dy", "4a", 0, 0, 0], ["Ni", "16e", 0.6239, 0.6239, 0.6239], ["Cd", "4c", 0.25, 0.25, 0.25]], "relaxed_in": "r²SCAN", "starting_structure": "a calculated one from the Materials Project"}, "values": {"filled_shells": {"Dy 5d": {"electrons_per_atom": 2.8, "centre_eV": -2.66, "lower_mark_eV": -5.4, "upper_mark_eV": -0.7}, "Ni 3d": {"electrons_per_atom": 8.9, "centre_eV": -1.72, "lower_mark_eV": -3.1, "upper_mark_eV": -0.6}, "Cd 4d": {"electrons_per_atom": 9.9, "centre_eV": -9.13, "lower_mark_eV": -9.2, "upper_mark_eV": -9.1}}, "states_at_the_fermi_level_per_eV_per_atom": 0.51, "mean_states_per_eV_per_atom_in_ranges_from_the_fermi_level": {"−1.5 to 0 eV": 1.92, "−0.3 to 0 eV": 0.88, "0 to 0.3 eV": 0.48, "0 to 1.5 eV": 0.51}, "shares_at_the_fermi_level_percent": {"Ni 3d": 80, "Dy 5d": 5, "the rest": 14}, "states_at_the_fermi_level_per_eV_per_atom_of_its_element": {"Dy 5d": 0.16, "Ni 3d": 0.61, "Cd 4d": 0.004}}, "ground_state": {"method": "r²SCAN", "program": "our DFT code", "energy_above_hull_meV_per_atom": 0, "magnetic_order_without_4f_moments": "ferromagnetic", "kind_of_order_is_decided_in_this_method": false}, "notes_on_the_results": {"notes": ["Within 1.5 eV of the Fermi level the density of states, per eV and atom and averaged over about 0.1 eV, is highest (3.25) at −0.85 eV. It stays above half of that from −2.68 to −0.63 eV, which reaches beyond those 1.5 eV. Within 1.5 eV of the Fermi level it is lowest (0.39) at the upper end of that range.", "The remaining notes are on the crystal's structure and ground state.", "The magnetic order is undecided, since the lowest states are too close to rank with confidence. DFT often gives a metal weak moments, outside its 4f shells, that the real one lacks, so this one's may not be real."]}, "run_times": {"this_property": ["Our DFT code, r²SCAN single point with density of states (6 atoms, 9×9×9 k-mesh, 16×16×16 k-mesh for the density of states, spin-polarised): 77 s on 4 vCPUs (AMD EPYC)."]}}